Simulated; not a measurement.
{"formula": "C3H4N6O4", "space_group": "Pna2_1", "property": "effective masses", "method": {"name": "r²SCAN+rVV10 without spin–orbit coupling or phonons, as the bare bands' conductivity masses, averaged over each edge's carriers at 300 K", "program": "The DFT code and BoltzTraP2 26.3.1"}, "notes": ["A carrier's mass is the harmonic mean over directions.", "The distance to the next band is the least at one k-point, among the states within 0.1 eV of the edge.", "A density-of-states mass gives the effective density of states at 300 K, and can lie under the conductivity mass where a band isn't parabolic.", "Values are capped at 50 mₑ. A heavier mass is only rough, and the interpolation's noise can make it far too light.", "Coordinates of k are in the reciprocal axes of the conventional cell."], "caution": "The crystal's structure or ground state is in some doubt; see the notes after the results.", "values": {"electron_mass_mₑ": 8.3, "electron_masses_by_direction_mₑ": {"along c": 3.2, "along a": 28, "along b": "over 50"}, "electron_density_of_states_mass_mₑ": 12, "effective_density_of_conduction_states_at_300_K_per_cm3": 1.1e+21, "conduction_bottom_at": "near k = (0.5, 0.46, 0.38)", "distance_to_the_next_conduction_band_eV": 0.0, "hole_mass_mₑ": 4.7, "hole_masses_by_direction_mₑ": {"along c": 2.3, "along a": 7.7, "along b": 14}, "hole_density_of_states_mass_mₑ": 4.2, "effective_density_of_valence_states_at_300_K_per_cm3": 2.2e+20, "valence_top_at": "Γ", "distance_to_the_next_valence_band_eV": 0.0}, "structure": {"cell": {"a": 12.544, "b": 9.751, "c": 5.098}, "sites": [["C", "4a", 0.1351, 0.1112, 0], ["C", "4a", 0.1438, 0.2727, 0.302], ["C", "4a", 0.2264, 0.1741, 0.3227], ["H", "4a", 0.0105, 0.327, 0.8102], ["H", "4a", 0.0662, 0.7625, 0.5039], ["H", "4a", 0.0593, 0.4407, 0.3716], ["H", "4a", 0.1761, 0.4272, 0.5524], ["O", "4a", 0.0238, 0.0853, 0.6545], ["O", "4a", 0.125, 0.5819, 0.0075], ["O", "4a", 0.1467, 0.9309, 0.7203], ["O", "4a", 0.2007, 0.7597, 0.191], ["N", "4a", -0.0026, 0.3027, 0.0022], ["N", "4a", 0.0864, 0.2301, 0.0902], ["N", "4a", 0.0997, 0.0375, 0.7787], ["N", "4a", 0.1174, 0.38, 0.4468], ["N", "4a", 0.1947, 0.6712, 0.0165], ["N", "4a", 0.2188, 0.077, 0.1368]], "relaxed_in": "r²SCAN+rVV10", "starting_structure": "a measured one from the Crystallography Open Database"}, "ground_state": {"method": "r²SCAN+rVV10", "program": "dft", "energy_above_hull_meV_per_atom": 553, "magnetic_order": "none"}, "notes_on_the_results": {"notes": ["Electrons, whose edge lies at a point near k = (0.5, 0.46, 0.38): 3.21 mₑ along c, 28.4 along a and 63 along b, with a harmonic mean of 8.27. Their density-of-states mass, with all bands and valleys, is 12.4 mₑ. At the edge's own wavevector, the next band lies 0.05 eV higher. Among the states within 0.1 eV of the edge, that vertical distance falls to zero.", "The remaining notes are on the crystal's structure and ground state.", "In our tests on crystals of molecules, so narrow a gap in r²SCAN+rVV10 was typically 25 to 40% narrower than HSE06's, which may itself be too narrow."], "on_the_method": {"known_error": "We have no test on crystals of molecules or on bands as narrow as its electrons' and holes', whose masses depend strongly on the functional, and whose real carriers often hop as small polarons."}}, "run_times": {"this_property": ["r²SCAN+rVV10 single point with band energies, 6 runs (68 atoms, 16 k-points): from 12 s (bands at 1 k-point) to 5.7 min (bands at 320 k-points) on 16 vCPUs (Intel Xeon), summing to 14 min.", "BoltzTraP2, band interpolation and Boltzmann transport (68 atoms, 8 bands, 235 irreducible k-points): 4 s on 4 vCPUs (Intel Xeon).", "Together these used 3.8 vCPU-hours."]}}